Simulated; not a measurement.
{"material": "Pnma Ni₂Si(001) on P6₃/mmc TaS₂(0001)", "family": "joints between two conductors", "design": {"substrate": "TaS2", "film": "Ni2Si", "fit": 1}, "method": "One abrupt interface between two stoichiometric slabs in vacuum, at 0 K, with the film strained to the substrate. Indices are on the axes of each space group's standard setting. Each crystal was relaxed beforehand in r²SCAN+rVV10 in VASP. The learned potential PET-MAD ranked its faces and endings, and with D3 chose the arrangement, and but for magnetic metals and some other magnets set the film's thinning and inner displacements and each slab's far face, which DFT holds as they are. r²SCAN+rVV10 in our DFT code (PAW, 480 eV, dipole correction) relaxed up to 6 Å on each side of the interface, and the same atoms of each slab alone, for up to three pairs of endings. The values are those of the pair with the highest work of separation less the cost of its two cuts, which is the potential's less what the bare slabs gain in DFT.", "check_against_measurements": {"summary": "The works were compared with published values for 30 pairs. The 6 pairs of solid elements, whose values rest on estimated surface energies, were 0.27 J/m² off (root mean square), but the 24 of a metal on a carbide, nitride or boride, mostly measured as liquid drops and then raised by 28% (the median by which the solid metals' calculated surface energies exceed their liquids' measured surface tensions), were 1.3 J/m² too high on average, and their differences hardly beat predicting none (1.15 against 1.26 J/m²). The work functions of 41 faces, nearly all of elements, were 0.31 eV off, and 0.11 eV too low on average. Works between other compounds, and the distance, are unchecked. About a fifth of the library was added after this comparison: most of its magnets, ordered alloys and semimetals, every crystal of over 24 atoms, and those with Pr, Nd or a noble gas.", "properties": {"work of separation": {"bar": "missed, with an error in a change of 1.18 J/m², against a bar of 0.45 and 1.44 for predicting no change", "least_change_taken_as_resolved": "1.45 J/m²"}, "contact potential": {"bar": "missed, with an error in a change of 0.41 eV, against a bar of 0.30 and 0.82 for predicting no change", "least_change_taken_as_resolved": "0.45 eV"}}}, "warnings": ["Nothing tests how far the two crystals would react in time, or whether this interface could be grown. Other faces, endings or oxygen contents can give very different values."], "substrate": {"formula": "TaS2", "space_group": "P6_3/mmc", "lattice_lengths_A": [3.322, 3.322, 12.152], "face": "(0001)", "cells_in_the_ending": 1, "outer_planes_before_relaxing": "S, Ta at 1.6 Å", "on_the_relaxed_bare_face": "each element's outermost atom lies at a depth of 0.0 Å for S and 1.6 Å for Ta", "bare_work_function_eV": 6.13}, "film": {"formula": "Ni2Si", "space_group": "Pnma", "lattice_lengths_A": [4.913, 3.698, 6.996], "face": "(001)", "cells_in_the_ending": 1, "outer_planes_before_relaxing": "Ni, Si at 0.6 Å, Ni at 1.0 Å, Ni at 1.9 Å", "on_the_relaxed_bare_face": "each element's outermost atom lies at a depth of 0.0 Å for Ni and 0.5 Å for Si", "note": "The lattice lengths are the unstrained crystal's, and the bare levels the strained film's.", "bare_work_function_eV": 4.75}, "fit": "6 cells of Ni₂Si(001) on 11 of TaS₂(0001), with [120] along [5-4-10], in 105.1 Å² and 210 atoms; the film is strained by −0.9% and −2.6% in the plane and +1.7% along its normal", "values": {"work_of_separation_J_per_m2": 1.58, "shortest_distance_across_A": 2.1, "contact_potential_eV": -1.37}, "standard_errors": {"work_of_separation_J_per_m2": 0.08, "contact_potential_eV": 0.09, "shortest_distance_across_A": 0.04}, "definitions": {"work_of_separation_J_per_m2": "The energy to part the interface into two relaxed slabs, with the film still strained.", "shortest_distance_across_A": "The shortest distance between an atom of the substrate and one of the film.", "contact_potential_eV": "The film's work function less the substrate's, on the bare faces that join.", "standard_errors": "Rough allowances for tied endings, a field in a slab, charge in r²SCAN's bands or a semimetal's gap on the k-mesh. They aren't statistical, and leave out the method's own error."}, "search": ["the learned potential PET-MAD, with D3's dispersion, relaxed 48 placings of 3 pairs of endings, and has a work of separation of 1.84 J/m² for this one", "TaS₂ ends, before relaxing and in one cell of its face, in S, Ta at 1.6 Å", "Ni₂Si ends, before relaxing and in one cell of its face, in Ni, Si at 0.6 Å, Ni at 1.0 Å, Ni at 1.9 Å"], "other_endings": ["in the same DFT with Ni₂Si ending in Ni, Si at 0.4 Å, Ni at 1.0 Å, Ni at 1.6 Å, which ranks 0.08 J/m² behind: contact potential −1.56 eV and work of separation 1.43 J/m², with a bare work function of 4.57 eV for Ni₂Si and Ni–S nearest across (its joined cell's furthest atom, of Ni, moved 1.06 Å)", "in the same DFT with Ni₂Si ending in Si, Ni at 0.4 Å, Ni at 1.2 Å, Si at 1.6 Å, which ranks 0.46 J/m² behind: contact potential −1.06 eV and work of separation 1.14 J/m², with a bare work function of 5.07 eV for Ni₂Si and Si–S nearest across (its joined cell's furthest atom, of Ni, moved 0.33 Å)", "another pair of endings ties with the first, in this ranking or in the potential's alone, so its values could have come first"], "bonding": "shortest distance across 2.10 Å (Ni–S, the film's atom first); contacts within 1.17 times their covalent radii and 0.7 Å of both atoms' shortest: Ni–S 8.6 per nm² at 2.10–2.43 Å, Si–S 1.9 per nm² at 2.36–2.45 Å", "structure": {"cell_A": [[-1.661, 8.631, 0.0], [-11.627, -2.877, 0.0], [0.0, 0.0, 38.4]], "symbols": "S Ta S S Ta S S Ta S S Ta S S Ta S S Ta S S Ta S S Ta S S Ta S S Ta S S Ta S S Ta S S Ta S S Ta S S Ta S S Ta S S Ta S S Ta S S Ta S S Ta S S Ta S S Ta S Ni Si Ni Ni Si Ni Ni Si Ni Ni Si Ni Ni Si Ni Ni Si Ni Ni Si Ni Ni Si Ni Ni Si Ni Ni Si Ni Ni Si Ni Ni Si Ni Ni Si Ni Ni Si Ni Ni Si Ni Ni Si Ni Ni Si Ni Ni Si Ni Ni Si Ni Ni Si Ni Ni Si Ni Ni Si Ni Ni Si Ni Ni Si Ni Ni Si Ni Ni Si Ni Ni Si Ni Ni Si Ni Ni Si Ni Ni Si Ni Ni Si Ni Ni Si Ni Ni Si Ni Ni Si Ni Ni Si Ni Ni Si Ni Ni Si Ni Ni Si Ni Ni Si Ni Ni Si Ni Ni Si Ni Ni Si Ni Ni Si Ni Ni Si Ni Ni Si Ni Ni Si Ni Ni Si Ni Ni Si Ni", "substrate_atoms": 66, "positions_from_the_learned_potential_A": [[-9.97, 1.92, 7.01], [-9.97, 0.01, 8.57], [-9.97, 1.93, 10.11], [-8.36, 0.98, 13.0], [-9.98, -0.01, 14.6], [-8.25, 0.98, 16.07], [-11.63, 4.8, 7.01], [-11.63, 2.88, 8.57], [-11.63, 4.81, 10.11], [-10.01, 3.87, 13.06], [-11.66, 2.91, 14.62], [-9.94, 3.86, 16.08], [-6.65, 1.92, 7.01], [-6.65, 0.01, 8.57], [-6.65, 1.93, 10.11], [-4.96, 0.99, 12.98], [-6.65, 0.03, 14.46], [-5.03, 0.99, 16.06], [-8.31, 4.8, 7.01], [-8.31, 2.88, 8.57], [-8.31, 4.81, 10.11], [-6.65, 3.86, 12.99], [-8.29, 2.91, 14.54], [-6.63, 3.89, 16.08], [-8.31, -0.95, 7.01], [-9.97, 5.76, 8.57], [-8.31, -0.95, 10.11], [-8.35, 6.7, 13.0], [-10.0, 5.8, 14.6], [-8.3, 6.79, 16.07], [-3.33, 1.92, 7.01], [-3.32, 0.01, 8.57], [-3.32, 1.93, 10.11], [-1.64, 0.95, 13.07], [-3.35, -0.01, 14.56], [-1.76, 0.98, 16.12], [-4.99, 4.8, 7.01], [-4.99, 2.88, 8.57], [-4.98, 4.81, 10.11], [-3.31, 3.89, 13.06], [-4.99, 2.91, 14.52], [-3.37, 3.75, 16.22], [-4.99, -0.95, 7.01], [-6.65, 5.76, 8.57], [-4.98, -0.95, 10.11], [-4.95, 6.7, 13.05], [-6.66, 5.78, 14.54], [-5.06, 6.71, 16.17], [-11.63, -0.95, 7.01], [-0.0, 0.01, 8.57], [-11.63, -0.95, 10.11], [-10.04, -1.92, 13.11], [-0.03, -0.0, 14.7], [-9.99, -1.88, 16.27], [-1.67, 4.8, 7.01], [-1.66, 2.88, 8.57], [-1.66, 4.81, 10.11], [-11.64, 0.99, 13.06], [-1.68, 2.89, 14.59], [-11.65, 0.96, 16.09], [-3.33, 7.68, 7.01], [-3.32, 5.76, 8.57], [-3.32, 7.68, 10.11], [-1.71, 6.74, 13.15], [-3.34, 5.75, 14.69], [-1.68, 6.68, 16.32], [-8.89, -0.49, 31.39], [-7.88, 4.99, 30.85], [-9.98, 5.92, 30.47], [-7.86, 6.96, 29.66], [-8.25, -0.77, 29.25], [-7.29, 4.74, 28.52], [-9.5, 5.7, 28.0], [-7.71, 6.9, 27.32], [-8.39, -0.72, 26.93], [-7.79, 4.96, 26.09], [-10.14, 5.98, 25.7], [-6.68, -1.44, 25.02], [-8.89, -0.49, 24.44], [-7.92, 5.02, 23.77], [-10.02, 5.94, 23.42], [-7.83, 6.96, 22.56], [-8.26, -0.78, 22.15], [-7.26, 4.72, 21.53], [-9.47, 5.72, 21.05], [-7.61, 6.87, 20.29], [-8.39, -0.69, 19.82], [-7.74, 4.95, 19.1], [-9.9, 5.91, 18.79], [-6.64, -1.33, 18.16], [-7.5, 2.86, 31.39], [-4.84, -0.28, 30.85], [-6.93, 0.64, 30.47], [-4.81, 1.69, 29.66], [-6.87, 2.59, 29.25], [-4.25, -0.53, 28.52], [-6.46, 0.42, 28.0], [-4.66, 1.63, 27.32], [-7.0, 2.64, 26.93], [-4.74, -0.31, 26.09], [-7.09, 0.71, 25.7], [-5.29, 1.91, 25.02], [-7.51, 2.87, 24.44], [-4.88, -0.25, 23.77], [-6.95, 0.66, 23.39], [-4.76, 1.69, 22.52], [-6.83, 2.57, 22.11], [-4.21, -0.54, 21.51], [-6.43, 0.42, 20.91], [-4.63, 1.63, 20.21], [-7.03, 2.58, 19.74], [-4.59, -0.41, 19.08], [-7.48, 0.77, 18.27], [-5.44, 1.62, 18.1], [-11.93, 4.78, 31.39], [-9.27, 1.64, 30.85], [-11.36, 2.56, 30.47], [-9.24, 3.6, 29.66], [-11.3, 4.5, 29.25], [-8.68, 1.38, 28.52], [-10.89, 2.34, 28.0], [-9.09, 3.55, 27.32], [-11.43, 4.55, 26.93], [-9.17, 1.61, 26.09], [-11.52, 2.63, 25.7], [-9.72, 3.83, 25.02], [-11.94, 4.79, 24.44], [-9.31, 1.67, 23.77], [-11.4, 2.58, 23.42], [-9.24, 3.61, 22.58], [-11.34, 4.51, 22.17], [-8.64, 1.37, 21.54], [-10.89, 2.3, 21.06], [-9.04, 3.55, 20.33], [-11.43, 4.6, 19.86], [-9.28, 1.61, 19.2], [-11.43, 2.59, 18.83], [-9.7, 3.79, 18.17], [-3.08, 0.95, 31.39], [-2.07, 6.43, 30.85], [-4.17, 7.35, 30.47], [-2.04, 8.4, 29.66], [-2.44, 0.67, 29.25], [-1.48, 6.18, 28.52], [-3.69, 7.14, 28.0], [-1.89, 8.34, 27.32], [-2.57, 0.72, 26.93], [-1.98, 6.4, 26.09], [-4.32, 7.42, 25.7], [-0.86, -0.01, 25.02], [-3.08, 0.95, 24.44], [-2.11, 6.46, 23.77], [-4.18, 7.36, 23.39], [-1.98, 8.37, 22.49], [-2.45, 0.7, 22.18], [-1.49, 6.2, 21.29], [-3.67, 7.16, 20.95], [-1.87, 8.41, 20.06], [-2.56, 0.74, 19.84], [-1.89, 6.44, 18.67], [-4.2, 7.38, 18.68], [-0.88, 0.09, 17.88], [-1.69, 4.3, 31.39], [-10.65, -1.72, 30.85], [-1.12, 2.08, 30.47], [-10.63, 0.25, 29.66], [-1.05, 4.02, 29.25], [-10.06, -1.97, 28.52], [-0.65, 1.86, 28.0], [-10.47, 0.19, 27.32], [-1.19, 4.07, 26.93], [-10.56, -1.75, 26.09], [-1.28, 2.15, 25.7], [-11.11, 0.47, 25.02], [-1.7, 4.31, 24.44], [-10.69, -1.69, 23.77], [-1.15, 2.1, 23.43], [-10.61, 0.21, 22.54], [-1.09, 4.05, 22.18], [-10.07, -1.97, 21.32], [-0.68, 1.84, 21.04], [-10.51, 0.07, 20.22], [-1.28, 4.11, 19.85], [-10.32, -1.82, 18.6], [-1.21, 2.13, 18.77], [-11.16, 0.52, 18.09], [-6.12, 6.22, 31.39], [-3.45, 3.08, 30.85], [-5.55, 4.0, 30.47], [-3.43, 5.04, 29.66], [-5.48, 5.94, 29.25], [-2.87, 2.82, 28.52], [-5.08, 3.78, 28.0], [-3.28, 4.99, 27.32], [-5.62, 5.99, 26.93], [-3.36, 3.05, 26.09], [-5.71, 4.06, 25.7], [-3.91, 5.27, 25.02], [-6.12, 6.23, 24.44], [-3.49, 3.1, 23.77], [-5.56, 4.02, 23.38], [-3.36, 5.03, 22.47], [-5.45, 5.94, 22.12], [-2.88, 2.84, 21.37], [-5.07, 3.77, 20.9], [-3.32, 5.06, 20.02], [-5.56, 5.9, 19.74], [-3.43, 3.08, 18.8], [-5.78, 3.94, 18.4], [-4.03, 5.31, 17.74]], "relaxed_positions_A": [[-9.97, 1.92, 7.01], [-9.97, 0.01, 8.57], [-9.97, 1.93, 10.11], [-8.34, 0.99, 13.01], [-9.95, -0.02, 14.6], [-8.24, 0.98, 16.09], [-11.63, 4.8, 7.01], [-11.63, 2.88, 8.57], [-11.63, 4.81, 10.11], [-10.0, 3.87, 13.07], [-11.68, 2.94, 14.62], [-9.93, 3.86, 16.09], [-6.65, 1.92, 7.01], [-6.65, 0.01, 8.57], [-6.65, 1.93, 10.11], [-4.96, 0.99, 12.99], [-6.64, 0.03, 14.47], [-5.01, 1.02, 16.07], [-8.31, 4.8, 7.01], [-8.31, 2.88, 8.57], [-8.31, 4.81, 10.11], [-6.65, 3.88, 12.99], [-8.28, 2.91, 14.54], [-6.62, 3.88, 16.09], [-8.31, -0.95, 7.01], [-9.97, 5.76, 8.57], [-8.31, -0.95, 10.11], [-8.34, 6.71, 13.03], [-10.02, 5.8, 14.6], [-8.29, 6.79, 16.08], [-3.33, 1.92, 7.01], [-3.32, 0.01, 8.57], [-3.32, 1.93, 10.11], [-1.63, 0.97, 13.06], [-3.34, -0.01, 14.55], [-1.73, 0.98, 16.09], [-4.99, 4.8, 7.01], [-4.99, 2.88, 8.57], [-4.98, 4.81, 10.11], [-3.3, 3.89, 13.03], [-4.97, 2.93, 14.51], [-3.35, 3.77, 16.19], [-4.99, -0.95, 7.01], [-6.65, 5.76, 8.57], [-4.98, -0.95, 10.11], [-4.94, 6.72, 13.04], [-6.63, 5.78, 14.55], [-5.04, 6.72, 16.17], [-11.63, -0.95, 7.01], [-0.0, 0.01, 8.57], [-11.63, -0.95, 10.11], [-10.02, -1.91, 13.08], [0.0, -0.01, 14.67], [-9.99, -1.88, 16.28], [-1.67, 4.8, 7.01], [-1.66, 2.88, 8.57], [-1.66, 4.81, 10.11], [-11.62, 1.0, 13.07], [-1.68, 2.92, 14.57], [-11.61, 0.97, 16.07], [-3.33, 7.68, 7.01], [-3.32, 5.76, 8.57], [-3.32, 7.68, 10.11], [-1.7, 6.75, 13.12], [-3.34, 5.75, 14.65], [-1.69, 6.68, 16.32], [-8.92, -0.49, 31.43], [-7.91, 4.99, 30.89], [-10.01, 5.92, 30.51], [-7.89, 6.96, 29.69], [-8.28, -0.77, 29.28], [-7.32, 4.74, 28.55], [-9.53, 5.7, 28.04], [-7.73, 6.9, 27.35], [-8.41, -0.72, 26.97], [-7.82, 4.96, 26.12], [-10.17, 5.98, 25.73], [-6.71, -1.44, 25.05], [-8.92, -0.49, 24.48], [-7.95, 5.02, 23.8], [-10.04, 5.94, 23.44], [-7.83, 6.95, 22.58], [-8.23, -0.79, 22.16], [-7.26, 4.7, 21.57], [-9.47, 5.7, 21.01], [-7.56, 6.82, 20.32], [-8.41, -0.7, 19.83], [-7.77, 4.94, 19.1], [-9.98, 5.94, 18.75], [-6.63, -1.36, 18.18], [-7.53, 2.87, 31.43], [-4.87, -0.28, 30.89], [-6.96, 0.64, 30.51], [-4.84, 1.69, 29.69], [-6.89, 2.59, 29.28], [-4.28, -0.53, 28.55], [-6.49, 0.42, 28.04], [-4.69, 1.63, 27.35], [-7.03, 2.64, 26.97], [-4.77, -0.31, 26.12], [-7.12, 0.71, 25.73], [-5.32, 1.91, 25.05], [-7.54, 2.87, 24.48], [-4.91, -0.25, 23.8], [-6.98, 0.66, 23.41], [-4.77, 1.67, 22.56], [-6.8, 2.54, 22.11], [-4.21, -0.55, 21.57], [-6.44, 0.38, 20.88], [-4.6, 1.59, 20.24], [-7.03, 2.56, 19.76], [-4.6, -0.43, 19.11], [-7.45, 0.75, 18.3], [-5.41, 1.6, 18.13], [-11.96, 4.78, 31.43], [-9.3, 1.64, 30.89], [-11.39, 2.56, 30.51], [-9.27, 3.61, 29.69], [-11.32, 4.5, 29.28], [-8.71, 1.38, 28.55], [-10.92, 2.34, 28.04], [-9.12, 3.55, 27.35], [-11.46, 4.55, 26.97], [-9.2, 1.61, 26.12], [-11.55, 2.63, 25.73], [-9.75, 3.83, 25.05], [-11.97, 4.79, 24.48], [-9.34, 1.67, 23.8], [-11.42, 2.58, 23.44], [-9.24, 3.6, 22.6], [-11.31, 4.5, 22.18], [-8.64, 1.36, 21.56], [-10.89, 2.32, 21.03], [-9.0, 3.52, 20.35], [-11.45, 4.6, 19.87], [-9.29, 1.62, 19.17], [-11.49, 2.62, 18.8], [-9.74, 3.81, 18.17], [-3.1, 0.95, 31.43], [-2.1, 6.43, 30.89], [-4.19, 7.35, 30.51], [-2.07, 8.4, 29.69], [-2.47, 0.67, 29.28], [-1.51, 6.18, 28.55], [-3.72, 7.14, 28.04], [-1.92, 8.34, 27.35], [-2.6, 0.72, 26.97], [-2.0, 6.4, 26.12], [-4.35, 7.42, 25.73], [-0.89, -0.01, 25.05], [-3.11, 0.95, 24.48], [-2.14, 6.46, 23.8], [-4.2, 7.36, 23.42], [-1.99, 8.37, 22.52], [-2.41, 0.67, 22.17], [-1.49, 6.19, 21.38], [-3.67, 7.14, 20.92], [-1.87, 8.39, 20.1], [-2.55, 0.72, 19.81], [-1.95, 6.46, 18.7], [-4.26, 7.37, 18.63], [-0.92, 0.08, 17.88], [-1.72, 4.3, 31.43], [-10.68, -1.72, 30.89], [-1.15, 2.08, 30.51], [-10.65, 0.25, 29.69], [-1.08, 4.02, 29.28], [-10.09, -1.97, 28.55], [-0.67, 1.86, 28.04], [-10.5, 0.19, 27.35], [-1.22, 4.07, 26.97], [-10.58, -1.75, 26.12], [-1.31, 2.15, 25.73], [-11.13, 0.47, 25.05], [-1.72, 4.31, 24.48], [-10.72, -1.69, 23.8], [-1.17, 2.1, 23.44], [-10.61, 0.21, 22.56], [-1.06, 4.04, 22.18], [-10.06, -1.98, 21.42], [-0.66, 1.85, 21.01], [-10.48, 0.08, 20.25], [-1.28, 4.11, 19.87], [-10.42, -1.77, 18.66], [-1.24, 2.15, 18.74], [-11.19, 0.55, 18.1], [-6.15, 6.22, 31.43], [-3.48, 3.08, 30.89], [-5.58, 4.0, 30.51], [-3.46, 5.04, 29.69], [-5.51, 5.94, 29.28], [-2.89, 2.82, 28.55], [-5.1, 3.78, 28.04], [-3.3, 4.99, 27.35], [-5.65, 5.99, 26.97], [-3.39, 3.05, 26.12], [-5.74, 4.06, 25.73], [-3.94, 5.27, 25.05], [-6.15, 6.23, 24.48], [-3.52, 3.1, 23.8], [-5.59, 4.02, 23.41], [-3.37, 5.02, 22.51], [-5.42, 5.91, 22.11], [-2.86, 2.82, 21.46], [-5.07, 3.74, 20.9], [-3.32, 5.03, 20.07], [-5.55, 5.85, 19.72], [-3.44, 3.06, 18.86], [-5.81, 3.91, 18.4], [-4.02, 5.24, 17.77]], "largest_force_eV_per_A": 0.052}, "run_times": ["structure search with the learned potential PET-MAD and D3 (210 atoms): 542 s on 16 vCPUs (AMD EPYC).", "r²SCAN+rVV10 relaxation of a slab in our DFT code, 7 runs (66 to 210 atoms): 97 to 973 s each on 16 vCPUs (Intel Xeon).", "r²SCAN+rVV10 single point of a slab in our DFT code, 3 runs (210 atoms): 468 to 509 s each on 60 vCPUs (Intel Xeon).", "r²SCAN+rVV10 single point of a slab in our DFT code, 4 runs (66 to 144 atoms): 116 to 793 s each on 16 vCPUs (AMD EPYC, Intel Xeon)."]}